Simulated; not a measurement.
{"formula": "AgVS2", "space_group": "P-6m2", "property": "relaxed structure and formation energy", "method": {"name": "r²SCAN", "program": "dft", "known_error": "On compounds other than oxides and halides in our tests, it missed measured formation enthalpies by 0.06 eV per atom and volumes by 1.6% on average. Its competing phases and elements may have used one too. Put on one zero, their energies agreed within 0.13 meV per atom in nine of ten, but about one magnetic run in fifty ended in another state."}, "notes": ["A learned potential took the relaxation's first steps, and DFT finished it. No distortion of lower symmetry was looked for, except any that an order of spins or orbitals brings, so the crystal may be unstable against one.", "The hull is built from a list of measured and predicted phases of these elements, in the same method. Most of those were relaxed by a learned potential and then loosely by DFT, which in a few left the potential's cell as it was.", "In our tests the cohesive energies of 22 transition metals missed by 0.4 eV per atom on average, and a compound carries its elements' errors in proportion.", "The formation energy is relative to fcc Ag, bcc V and orthorhombic S₈.", "A non-collinear magnetic order, of which none was calculated, may be lower.", "Its gap is called direct or indirect in the zone of the magnetic cell, which is twice as large as the crystal's primitive cell and folds its bands.", "r²SCAN can choose the wrong magnetic order, or give one to a crystal that really has none."], "caution": "Some of these results are doubtful; see the notes after them.", "structure": {"cell": {"a": 3.246, "c": 7.658}, "sites": [["Ag", "1a", 0, 0, 0], ["V", "1d", "1/3", "2/3", 0.5], ["S", "2g", 0, 0, 0.3129]], "relaxed_in": "r²SCAN", "before_relaxation": {"source": "a calculated one from the Alexandria database", "space_group": "P-6m2", "cell": {"a": 3.211, "c": 7.75}, "sites": [["Ag", "1a", 0, 0, 0], ["V", "1d", "1/3", "2/3", 0.5], ["S", "2g", 0, 0, 0.3141]]}}, "values": {"formation_energy_eV_per_atom": -0.813, "energy_above_hull_meV_per_atom": 6, "cohesive_energy_eV_per_atom": 4.18, "band_gap_eV": 0.18, "gap_is_direct": false, "least_direct_gap_eV": 0.39, "density_g_per_cm3": 5.3, "volume_Å3_per_atom": 17.47, "magnetic_order": "antiferromagnetic", "kind_of_order_is_decided_in_this_method": true, "net_moment_μB_per_formula_unit": 0.0, "dimensions_of_bonding": 3, "is_polar": false, "nearest_neighbours_Å": {"V–S": 2.36, "Ag–S": 2.4}, "neighbours": {"Ag": "2 S at 2.40 Å (180° apart)", "V": "6 S at 2.36 Å and 6 V at 3.25 Å [VS₆ trigonal prism]", "S": "3 V at 2.36 Å and 1 Ag at 2.40 Å"}, "shortest_distances_of_other_pairs_Å": {"Ag–Ag": 3.25}, "lowest_mixture_of_other_formulas": [{"formula": "V5S8", "space_group": "C2/m", "share_of_atoms": 0.406, "formation_energy_eV_per_atom": -1.2, "structure_is_from": "the Materials Project"}, {"formula": "Ag2S", "space_group": "Cmcm", "share_of_atoms": 0.375, "formation_energy_eV_per_atom": -0.125, "structure_is_from": "the Materials Project"}, {"formula": "V3S4", "space_group": "C2/m", "share_of_atoms": 0.219, "formation_energy_eV_per_atom": -1.304, "structure_is_from": "the Materials Project"}], "energy_above_that_mixture_meV_per_atom": 6}, "notes_on_the_results": {"notes": ["Through its 6 S, V shares edges with 6 V. That count leaves out Ag.", "Another structure of this formula, one built by analogy in space group P6_3/mmc, is level with the crystal, and has nearly the same volume.", "In its magnetic order, a distortion strains the crystal by up to 0.4% and shifts atoms by up to 0.02 Å, which is averaged out in the structure that is given.", "Calculated moments can open a gap as narrow as this crystal's in one that is really a metal, as r²SCAN's do in TaSe₂, though a real gap may also be wider."]}, "run_times": {"relaxation_and_ground_state": ["The learned potential PET-OMat, first guess at the structure, which DFT may not use (4 atoms): 6 s on 4 vCPUs (AMD EPYC).", "r²SCAN single point, 11 runs: from 7 s (4 atoms, 720 k-points, light settings) to 36 s (8 atoms, 432 k-points, spin-polarised, light settings) on 4 vCPUs (AMD EPYC), summing to 3.0 min.", "r²SCAN single point (16 atoms, 288 k-points, spin-polarised, light settings): 31 s on 16 vCPUs (AMD EPYC).", "r²SCAN relaxation, 5 runs (4 atoms): from 9 s (324 k-points, 5 steps) to 19 s (720 k-points, spin-polarised, 6 steps) on 4 vCPUs (AMD EPYC), summing to 58 s.", "r²SCAN relaxation, 2 runs: 12 s (4 atoms, 3,969 k-points, 4 steps) and 19 s (8 atoms, 200 k-points, spin-polarised, 6 steps) on 16 vCPUs (AMD EPYC).", "r²SCAN single point (4 atoms, 147 k-points, spin-polarised): 6 s on 4 vCPUs (AMD EPYC).", "r²SCAN single point with band energies (8 atoms, 288 k-points, bands at 166 k-points, spin-polarised): 19 s on 16 vCPUs (AMD EPYC).", "r²SCAN single point with band energies, 2 runs (8 atoms, 288 k-points, spin-polarised): 30 s (bands at 23 k-points) and 32 s (bands at 15 k-points) on 4 vCPUs (AMD EPYC).", "Together these used 42 vCPU-minutes."]}}